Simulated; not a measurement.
{"formula": "Sr4Ni3O9", "space_group": "P321", "property": "magnetic ground state among collinear orders", "method": {"name": "r²SCAN+U (U = 2.4 eV on Ni)", "program": "dft", "known_error": "On oxides and halides with a U in our tests, it told rightly whether a magnet has a net moment or is an antiferromagnet in 158 of 184, missed measured ordered moments by 0.3 μB on average, and gave an order to 10 of 11 that really have none. Its competing phases and elements may have used one too. Put on one zero, their energies agreed within 0.13 meV per atom in nine of ten, but about one magnetic run in fifty ended in another state."}, "notes": ["The moments are spins alone, and a site's is that within a sphere whose radius is about 0.4 of its atom's shortest bond.", "A label such as Ni1 counts that element's sites, in the structure's order.", "In our tests on oxides of divalent Mn or Ni, the gap in r²SCAN with a U was mostly too narrow, by up to 1.8 eV."], "caution": "Some of these results are doubtful; see the notes after them.", "values": {"magnetic_order": "ferrimagnetic", "kind_of_order_is_decided_in_this_method": false, "net_moment_μB_per_formula_unit": 0.67, "magnetisation_T": 0.039, "site_moments_μB": {"Ni1": 1.69, "Ni5": [1.66, -1.66], "O2": 0.05, "O4": [0.06, -0.06], "O5": [0.03, -0.03]}, "list_of_orders": [{"order": "spins opposed in all of the Ni1–Ni5 pairs at 5.80 Å and all of the Ni5–Ni5 pairs at 6.67 Å", "energy_meV_per_magnetic_atom": -0.3}, {"order": "the ground state's order (spins opposed in half of the Ni1–Ni5 pairs at 5.80 Å and all of the Ni5–Ni5 pairs at 6.67 Å)", "energy_meV_per_magnetic_atom": -0.3}, {"order": "spins opposed in none of the Ni1–Ni5 pairs at 5.80 Å and all of the Ni5–Ni5 pairs at 6.67 Å", "energy_meV_per_magnetic_atom": -0.2}, {"order": "parallel spins", "energy_meV_per_magnetic_atom": 0}]}, "structure": {"cell": {"a": 9.453, "c": 7.77}, "sites": [["Sr", "3e", 0.3601, 0, 0], ["Sr", "3f", 0.3323, 0, 0.5], ["Sr", "6g", 0.0245, 0.6923, 0.2497], ["Ni", "1a", 0, 0, 0], ["Ni", "2c", 0, 0, 0.3407], ["Ni", "2d", "1/3", "2/3", 0.0966], ["Ni", "2d", "1/3", "2/3", 0.417], ["Ni", "2d", "1/3", "2/3", 0.7469], ["O", "3f", 0.8499, 0, 0.5], ["O", "6g", 0.0135, 0.1651, 0.8006], ["O", "6g", 0.1732, 0.5197, 0.2572], ["O", "6g", 0.1816, 0.6729, 0.5591], ["O", "6g", 0.1835, 0.6834, 0.9581]], "relaxed_in": "r²SCAN+U (U = 2.4 eV on Ni)", "starting_structure": "a calculated one from the Materials Project"}, "ground_state": {"method": "r²SCAN+U", "program": "dft", "energy_above_hull_meV_per_atom": 0}, "notes_on_the_results": {"notes": ["By their coarse meshes of k-points, the list's energies can be several meV off.", "The lowest orders that were compared lie within 1 meV per magnetic atom of each other, so in this method the crystal would order only below about 10 K, if at all, unless other pairs of spins couple more strongly.", "The magnetic order is undecided, since the lowest states are too close to rank with confidence. One of them has opposed spins and no net moment, and the values are for another. Spins are opposed in half of the Ni1–Ni5 pairs at 5.80 Å and in all of the Ni5–Ni5 pairs at 6.67 Å.", "This is the lowest state found from 11 collinear starts. The list's distances and energies, per magnetic atom, are from rougher runs with fewer k-points, on the structure relaxed from parallel spins. With the full k-points, and relaxed only where that promised a gain, this state lies 0.3 meV per magnetic atom below parallel spins. Relaxing this order promised next to no gain, so its structure is the one to which the parallel start relaxed. In the rougher runs, an opposed order at −0.3 meV per magnetic atom has a gap in r²SCAN+U that is 0.08 eV wider than parallel spins'. The list leaves out further states, from −0.2 up. The atoms that count as magnetic here are 1/3 of the Ni.", "The electrons with a U may settle in several states, and this is the lowest that a search found in this cell."]}}